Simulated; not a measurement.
{"material": "amorphous Si₆₃Ca₃₇ oxide", "family": "silicate glasses and oxynitrides", "design": {"base": "Si", "second": "Ca", "second_percent": 37, "third": null, "third_percent": 0, "fourth": null, "fourth_percent": 0, "nitrogen": 0}, "nominal_atomic_percent": {"Ca": 14.07, "O": 61.98, "Si": 23.95}, "method": "One cell of this glass, which learned potentials quenched from the melt and DFT then relaxed. One cell's values scatter about the glass's. Springs kept the hot anions from pairing. So fast a quench leaves more disorder than a real glass has, and the composition may really crystallise or unmix. VASP then calculated the cells in r²SCAN+rVV10 at one k-point, without spin. A learned potential proposes how the ions follow a strain or a field, and directions in which it slides are pinned. That can leave one cell's modulus a fifth too high. The moduli are Voigt's averages, an upper bound. Neighbours are counted within 1.32 times the cation's usual distance to its three nearest anions, and their means are over the cations. The mean bond length averages each kind of bond's median. The formation energy is from the elements' crystals and molecules, with no correction. The electrons' responses are plain r²SCAN's. The spectrum is of independent electrons on a finer mesh, with the empty bands raised by HSE06's shift. Tauc's line is fitted where α is 30,000 to 200,000 per cm, and no gap is given where it ends well below the cells' lowest transitions. The index is at 633 nm, from ε∞ in a finite field, with that spectrum's dispersion.", "check_against_measurements": {"summary": "Against measurements on dense films and bulk glasses of oxides and oxynitrides, this method's mean error, and its root-mean-square error in a change, were: density 1% low and 5% (45 cases); Young's modulus 18% low and 21% (29 cases); index 1% high and 3% (34 cases); dielectric constant κ 3% low and 37% (76 cases); Tauc gap 13% low and 23% (31 cases, and 1 with no value). Over amorphous materials of all sorts, they were 1% high and 2% for 50 bond lengths, and 1% high and 13% for 53 coordination numbers. No formation energy or thermal conductivity was compared.", "properties": {"density": {"bar": "met", "least_change_taken_as_resolved": "12%"}, "Young's modulus": {"bar": "missed, with an error in a change of 21% (23% among films), against a bar of 11% and 64% for predicting no change", "least_change_taken_as_resolved": "26%"}, "refractive index": {"bar": "missed, with an error in a change of 4.1% among films, against a bar of 3.5% and 19% for predicting no change", "least_change_taken_as_resolved": "7%"}, "dielectric constant κ": {"bar": "missed, with an error in a change of 37% (45% among films), against a bar of 15% and 90% for predicting no change", "least_change_taken_as_resolved": "57%"}, "Tauc gap": {"bar": "missed, with an error in a change of 23%, against a bar of 9% and 39% for predicting no change", "least_change_taken_as_resolved": "26%"}, "mean bond length": {"bar": "missed, with an error in a change of 2.7% among films, against a bar of 2% and 22% for predicting no change", "least_change_taken_as_resolved": "4%"}, "mean coordination number": {"bar": "missed, with an error in a change of 13% (15% among films), against a bar of 10% and 69% for predicting no change", "least_change_taken_as_resolved": "17%"}}}, "atoms_in_the_cell": {"Ca": 14, "O": 62, "Si": 24}, "density_g_per_cm3": 2.688, "youngs_modulus_gpa": 66.502, "mean_coordination": 4.868, "mean_bond_length_angstrom": 1.997, "formation_energy_ev_per_atom": -3.126, "static_dielectric_constant": 6.954, "refractive_index": 1.597, "tauc_gap_ev": 6.584, "bulk_modulus_gpa": 51.182, "shear_modulus_gpa": 25.908, "electronic_dielectric_constant": 2.512, "hse06_gap_between_levels_at_gamma_ev": 5.725, "failures": [], "structure_from_the_learned_potential": {"cubic_cell_side_angstrom": 11.166, "positions_angstrom": {"Ca": [[8.196, 3.456, 3.711], [4.813, 1.017, 8.058], [0.902, 1.882, 3.224], [3.868, 4.681, 6.438], [1.912, 7.656, 1.626], [10.66, 3.09, 6.191], [8.424, 8.144, 3.661], [5.161, 6.278, 2.746], [7.326, 10.139, 6.226], [10.906, 3.908, 0.047], [7.066, 5.434, 6.11], [3.031, 5.933, 9.768], [8.102, 7.917, 8.451], [0.1, 9.565, 4.928]], "O": [[7.765, 9.619, 10.665], [9.98, 7.801, 5.259], [10.3, 0.253, 2.398], [8.958, 6.197, 7.188], [5.071, 6.061, 10.561], [5.275, 1.181, 3.938], [0.337, 6.796, 7.219], [0.885, 5.62, 2.912], [5.266, 9.299, 10.936], [2.712, 1.618, 9.226], [6.096, 3.607, 4.685], [6.648, 7.73, 6.842], [4.065, 8.365, 2.066], [3.499, 9.153, 8.518], [1.399, 5.54, 0.363], [3.33, 5.242, 2.176], [6.512, 8.79, 4.528], [7.16, 2.456, 8.427], [1.443, 2.07, 7.042], [7.338, 4.748, 9.866], [9.154, 1.216, 7.176], [4.522, 9.095, 6.062], [3.679, 1.757, 0.478], [1.322, 3.291, 1.612], [8.401, 3.471, 6.206], [1.237, 3.597, 4.662], [5.108, 6.51, 5.092], [0.37, 3.153, 9.174], [1.951, 6.124, 5.256], [6.02, 2.066, 1.502], [5.342, 3.059, 10.106], [1.401, 0.416, 4.826], [3.051, 6.617, 7.564], [2.379, 8.014, 10.651], [4.327, 2.303, 6.238], [6.623, 8.218, 1.655], [1.162, 9.998, 9.326], [1.943, 8.626, 6.284], [10.225, 0.327, 9.35], [10.618, 5.275, 5.272], [2.74, 4.065, 8.302], [0.204, 9.002, 2.672], [10.827, 9.87, 0.241], [9.867, 1.949, 4.232], [5.718, 4.533, 7.764], [1.03, 0.893, 11.098], [9.096, 10.473, 4.571], [6.283, 10.292, 8.488], [7.552, 7.221, 10.568], [6.74, 1.347, 6.103], [7.739, 1.035, 3.043], [9.114, 9.749, 7.597], [0.179, 10.983, 6.948], [3.152, 10.621, 10.704], [9.251, 4.339, 1.699], [2.907, 11.002, 6.916], [8.82, 9.42, 1.729], [5.67, 10.639, 1.999], [8.93, 7.077, 1.414], [6.868, 5.431, 1.211], [7.921, 5.79, 3.52], [5.88, 0.615, 10.472]], "Si": [[9.944, 11.073, 7.8], [1.863, 4.803, 1.744], [1.776, 2.84, 8.51], [0.201, 10.868, 10.286], [10.176, 6.574, 6.258], [6.157, 0.862, 2.622], [5.267, 1.902, 0.081], [6.331, 10.218, 10.089], [9.222, 0.592, 3.631], [6.598, 5.89, 10.814], [7.865, 2.197, 6.985], [5.272, 9.148, 1.407], [3.239, 9.389, 6.951], [5.637, 7.951, 5.598], [5.516, 2.209, 5.195], [6.352, 3.789, 9.009], [2.619, 0.971, 10.717], [1.544, 0.586, 6.391], [7.963, 8.341, 0.668], [1.84, 6.995, 6.653], [8.351, 5.637, 1.945], [0.902, 5.137, 4.456], [2.589, 9.338, 9.847], [10.373, 9.875, 1.786]]}}, "structure_relaxed_by_dft": {"cubic_cell_side_angstrom": 11.122, "positions_angstrom": {"Ca": [[8.189, 3.441, 3.724], [4.802, 1.019, 8.028], [0.903, 1.875, 3.174], [3.868, 4.664, 6.424], [1.88, 7.636, 1.625], [10.626, 3.065, 6.192], [8.434, 8.108, 3.669], [5.101, 6.247, 2.712], [7.299, 10.095, 6.194], [10.769, 3.944, 11.086], [7.059, 5.426, 6.051], [3.024, 5.92, 9.752], [8.054, 7.886, 8.421], [0.121, 9.517, 4.937]], "O": [[7.723, 9.583, 10.626], [9.965, 7.755, 5.282], [10.26, 0.262, 2.378], [8.922, 6.154, 7.21], [5.093, 6.026, 10.477], [5.235, 1.166, 3.915], [0.362, 6.727, 7.238], [0.834, 5.614, 2.894], [5.229, 9.251, 10.876], [2.684, 1.632, 9.204], [6.074, 3.593, 4.649], [6.641, 7.698, 6.775], [4.024, 8.336, 2.069], [3.53, 9.151, 8.502], [1.294, 5.553, 0.319], [3.256, 5.248, 2.095], [6.492, 8.765, 4.469], [7.129, 2.424, 8.408], [1.477, 2.083, 6.985], [7.362, 4.691, 9.855], [9.112, 1.189, 7.139], [4.515, 9.064, 6.024], [3.649, 1.786, 0.508], [1.235, 3.296, 1.544], [8.37, 3.46, 6.191], [1.239, 3.573, 4.622], [5.069, 6.482, 5.042], [0.32, 3.132, 9.073], [1.937, 6.102, 5.238], [6.022, 2.062, 1.49], [5.306, 3.069, 10.068], [1.403, 0.407, 4.781], [3.088, 6.617, 7.538], [2.409, 7.985, 10.627], [4.294, 2.304, 6.215], [6.58, 8.167, 1.641], [1.177, 9.953, 9.288], [1.933, 8.597, 6.284], [10.168, 0.291, 9.324], [10.573, 5.232, 5.279], [2.718, 4.081, 8.28], [0.186, 8.957, 2.697], [10.818, 9.788, 0.252], [9.844, 1.938, 4.239], [5.737, 4.52, 7.72], [1.002, 0.89, 11.074], [9.085, 10.411, 4.56], [6.266, 10.26, 8.433], [7.58, 7.171, 10.537], [6.701, 1.343, 6.072], [7.712, 1.023, 3.054], [9.095, 9.68, 7.548], [0.2, 10.961, 6.927], [3.136, 10.603, 10.7], [9.218, 4.307, 1.727], [2.92, 10.971, 6.884], [8.772, 9.4, 1.725], [5.646, 10.597, 1.973], [8.909, 7.057, 1.446], [6.851, 5.412, 1.231], [7.911, 5.771, 3.554], [5.818, 0.616, 10.415]], "Si": [[9.913, 11.012, 7.764], [1.776, 4.805, 1.689], [1.76, 2.842, 8.461], [0.203, 10.808, 10.253], [10.149, 6.524, 6.282], [6.137, 0.856, 2.609], [5.234, 1.911, 0.085], [6.295, 10.18, 10.037], [9.199, 0.585, 3.632], [6.612, 5.849, 10.779], [7.83, 2.179, 6.96], [5.237, 9.106, 1.396], [3.247, 9.357, 6.933], [5.615, 7.923, 5.537], [5.483, 2.199, 5.166], [6.342, 3.774, 8.98], [2.59, 0.996, 10.702], [1.564, 0.597, 6.345], [7.935, 8.308, 0.677], [1.851, 6.964, 6.643], [8.332, 5.616, 1.976], [0.887, 5.113, 4.434], [2.611, 9.314, 9.827], [10.331, 9.833, 1.789]]}}, "run_times": ["melt and quench on the learned potential PET-MAD-S 1.6, 6 runs (100 atoms): 3,777 to 4,693 s each on 4 vCPUs (Intel Xeon).", "r²SCAN+rVV10 relaxation in VASP, 6 runs (100 atoms): 289 to 937 s each on 16 vCPUs (AMD EPYC, Intel Xeon).", "r²SCAN response to a field in VASP, 4 runs (100 atoms): 922 to 1,825 s each on 16 vCPUs (AMD EPYC, Intel Xeon).", "r²SCAN+rVV10 force constants in VASP, 4 runs (100 atoms): 469 to 948 s each on 16 vCPUs (AMD EPYC, Intel Xeon).", "r²SCAN+rVV10 elastic constants in VASP, 6 runs (100 atoms): 632 to 1,237 s each on 16 vCPUs (AMD EPYC, Intel Xeon).", "HSE06 levels in VASP, 4 runs (100 atoms): 163 to 268 s each on 16 vCPUs (AMD EPYC, Intel Xeon).", "r²SCAN optical spectrum in VASP, 4 runs (100 atoms): 500 to 573 s each on 16 vCPUs (Intel Xeon)."]}